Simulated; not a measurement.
{"formula": "MoO(PO4)", "space_group": "Cc", "property": "magnetic ordering temperature, exchange couplings and magnons", "method": {"name": "r²SCAN+U (U = 2.7 eV on Mo) fit to collinear orders' energies, with a classical Monte Carlo", "program": "The DFT code and UppASD 6.0.2", "known_error": "On oxides and fluorides with a U it was mostly too low, and came within a quarter of the measured ordering temperature for 7 of 9 in our first test but only 1 of 11 in a second, where it gave 0.1 to 2 times the measured one, and it was far too high for a ferromagnetic iodide."}, "notes": ["The couplings are from the energies of collinear orders, with the relaxed crystal held. 15 runs were made, in cells of up to 28 atoms. The k-meshes have 30 to 63 points.", "The magnons are from linear spin-wave theory without anisotropy.", "The Curie–Weiss temperature is much rougher than an ordering temperature, and can have the wrong sign where couplings compete.", "A coupling's neighbours are the number of such pairs that an atom of its first site has, on average.", "With the same couplings, quantum spins S would have mean-field and Curie–Weiss temperatures (S + 1)/S times as large as these classical ones.", "With a U the couplings and magnons may still be too strong. Classical spins order too low, which can hide that in the temperature.", "The remaining notes are on the crystal's structure and ground state.", "The gap in r²SCAN+U may be too narrow, but a U on Mo or W can also open a gap in a crystal that is really a metal.", "r²SCAN+U can choose the wrong magnetic order, or give one to a crystal that really has none.", "A U can give moments to a compound with one d electron that really has none, as it does the metal SrVO₃, and VO₂, whose ions really pair."], "caution": "The crystal's structure or ground state is in some doubt; see the notes after the results.", "structure": {"cell": {"a": 7.456, "b": 7.125, "c": 7.38, "beta": 117.78}, "sites": [["Mo", "4a", 0, 0.2311, 0], ["P", "4a", 0.2071, 0.3667, 0.7092], ["O", "4a", 0.0513, 0.4933, 0.5417], ["O", "4a", 0.1019, 0.2342, 0.7935], ["O", "4a", 0.2131, 0.1681, 0.212], ["O", "4a", 0.3104, 0.2391, 0.6181], ["O", "4a", 0.3667, 0.4866, 0.8818]], "relaxed_in": "r²SCAN+U (U = 2.7 eV on Mo)", "starting_structure": "a calculated one from the Materials Project"}, "values": {"neel_temperature_K": 7.8, "mean_field_temperature_K": 21, "curie_weiss_temperature_K": -23, "model_keeps_the_order": true, "magnon_bandwidth_meV": 11, "fastest_magnon_speed_km_per_s": 5.6, "slowest_magnon_speed_km_per_s": 1.9, "mean_spins_with_what_they_induce_μB": {"Mo": 1.0}, "chief_couplings": [{"pair": "Mo–Mo", "distance_Å": 4.95, "neighbours": 2, "spins": "opposed", "J_meV": 0.11}, {"pair": "Mo–Mo", "distance_Å": 5.16, "neighbours": 2, "spins": "opposed", "J_meV": -2.46}, {"pair": "Mo–Mo", "distance_Å": 5.16, "neighbours": 2, "spins": "opposed", "J_meV": 0.09}, {"pair": "Mo–Mo", "distance_Å": 5.32, "neighbours": 2, "spins": "opposed", "J_meV": -0.57}, {"pair": "Mo–Mo", "distance_Å": 6.36, "neighbours": 2, "spins": "parallel", "J_meV": -0.13}]}, "measured": ["Measured on MoOPO4 (P4/n): Curie-Weiss temperature -4 K (give or take 1, in the basal plane, from the magnetic susceptibility, on a single crystal).", "Measured on MoOPO4 (P4/n): Néel temperature 16.2 K (by neutron diffraction, on a single crystal)."], "ground_state": {"method": "r²SCAN+U", "program": "dft", "energy_above_hull_meV_per_atom": 6, "magnetic_order": "antiferromagnetic"}, "notes_on_the_results": {"notes": ["They are fitted to E = −Σ J e·e over pairs of unit vectors, so a positive J favours parallel spins. There are 7 couplings, out to 7.1 Å, which take in those of longer bonds. Of the couplings, 2 are too small to tell from none, and taken as none. The fit misses the energies by 0.03 meV per spin, where those energies span 5.7 meV per spin.", "All of one atom's couplings add up to: Mo +5.41 meV. In such a sum each counts as positive where it favours this order. In the model, parallel spins lie 5.7 meV per spin above this order, with the structure held.", "In the model this order is stable against every small turn, so no spiral, canting or other order lies lower.", "The remaining notes are on the crystal's structure and ground state.", "The crystal lies 6 meV per atom above another structure of this formula, one from the Materials Project in space group P4/n."]}, "run_times": {"this_property": ["r²SCAN+U single point, 13 runs (28 atoms, spin-polarised): from 11 s (36 k-points) to 21 s (30 k-points) on 16 vCPUs (AMD EPYC), summing to 3.3 min.", "r²SCAN+U single point, 2 runs (14 atoms, 63 k-points, spin-polarised): 31 to 42 s each on 4 vCPUs (AMD EPYC).", "UppASD, classical Heisenberg Monte Carlo temperature scan with the model's ground state and spin waves (4 spins and 20 couplings per cell, supercells of some thousands of spins): 22 s on 16 vCPUs (Intel Xeon).", "Together these used 64 vCPU-minutes."]}}